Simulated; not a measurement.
{"material": "amorphous SiO₂/largely crystalline HfO₂ with an oxide layer of 50% Be and 50% Cs", "family": "dipole layers between amorphous silica and largely crystalline hafnia", "design": {"dopant": "Cs", "codopant": "Be", "share": 50}, "added_cations_1e14_per_cm2": {"Be": 3.63, "Cs": 3.63}, "method": "Learned potentials made this structure. NEP89 quenched the two films, and PET-MAD relaxed them, and then, with every mass set to 25 u, melted the middle of the stack at 5000 K, held it at 3200 K for 4.5 ps, cooled it to 1400 K in 9 ps and then to 100 K, and relaxed it. r²SCAN at 500 eV (PAW, Γ point, dipole correction) then relaxed it for up to 12 steps, towards 0.12 eV/Å. Atoms tagged 0 stayed where the potentials put them, and those tagged 2 moved as one body. The undoped stacks' and crystalline oxides' values were calculated beforehand in the DFT code, with the same PAW files. A threshold shift is the vacuum step of a blank, which is the same stack with a layer of HfO₂, less this stack's.", "check_against_measurements": "This method missed its check: for six elements, differences between mean shifts were 0.32 V off, where 0.25 was allowed and predicting no change gives 0.44. That supports a large change's direction, and not its size. The other quantities are unchecked. No measured shift was compared for Be. No measured shift was compared for Cs.", "limits": "There is no silicon channel, gate metal or fixed charge, and the layer was put at the interface by hand. The potentials have no explicit long-range electrostatics. PET-MAD's energies favour large dipoles more than r²SCAN's do, so it probably exaggerates differences between layers. The slab's free faces can set its gap. The melt's height is fixed by an assumed volume for each oxide, which the added thickness mostly repeats.", "note": "This is one small glass. Its step scatters from glass to glass by 0.6 to 1.2 V, depending on the layer, so only the mean of many is a prediction. A state's shares are as the DFT code divides it among the atoms, and another division would give other shares.", "zero_of_the_shifts": "The blank only adds HfO₂ to HfO₂, which should shift nothing, yet its vacuum step lies 0.26 ± 0.05 V from that of the stack with no layer, for an unknown cause. So the zero of these shifts is unsure by about that much, and those from the blank were mostly more negative than the measured ones.", "threshold_shift_of_all_cells_V": {"mean": -1.373, "standard_error": 0.101, "cells": 124, "mean_from_the_stack_with_no_layer": -1.105}, "r2SCAN": {"vacuum_step_hafnia_less_silica_eV": -0.523, "slab_gap_eV": 4.371, "highest_filled_state_shares": {"O": 0.95, "Si": 0.04, "Hf": 0.01, "Cs": 0.01, "Be": 0.0}, "lowest_empty_state_shares": {"O": 0.46, "Si": 0.02, "Hf": 0.51, "Cs": 0.01, "Be": 0.0}, "threshold_shift_V": -1.121, "largest_force_left_eV_per_angstrom": 0.115, "dopants": {"Be": {"effective_coordination_number": 2.91, "oxygen_bond_angstrom": 1.536, "share_of_its_oxygens_on_Si": 0.55, "share_of_its_oxygens_on_Hf": 0.45}, "Cs": {"effective_coordination_number": 5.95, "oxygen_bond_angstrom": 3.194, "share_of_its_oxygens_on_Si": 0.52, "share_of_its_oxygens_on_Hf": 0.57}}, "Si_O_Si_bridges": 44, "oxygens_on_one_Si": 8, "O_O_bonds": 0}, "structure_from_the_learned_potentials": {"cell_angstrom": [10.5, 10.5, 29.0], "elements": "O Si Si O O Si Si O O Si O O Si O O O O O Si O O O O O O O O O Si O O Si O O O Si Si O O O Si O O O Si O O Si O O Si Si Si O Si O O O O Si O O Si Si Si O Si Si O O O O O O Hf O Hf Hf O O O O Hf Hf O Hf O O O O O O Hf Hf O O Hf Hf O O Hf O O Hf Hf O O O O Hf Hf O O Hf O O Hf O O O O O Hf O O Hf O Hf O Hf O O O O Hf O O O Hf O O O O Hf O Cs O Be O O Cs O Be Cs O Be Cs Be", "tags": "01110100000101101000111101010101000000001111011110100011100101011101100111221122212122111222121122112212222111121121112212121211122222121122112111111111111111", "positions_angstrom": [[0.079, 10.281, 7.674], [7.756, 3.088, 12.789], [7.322, 5.63, 11.051], [1.074, 3.844, 9.867], [1.404, 2.57, 7.47], [6.971, 3.275, 9.129], [5.028, 10.358, 7.038], [2.867, 2.865, 5.36], [10.083, 4.404, 7.693], [9.795, 4.608, 6.082], [2.537, 8.238, 8.442], [8.184, 2.444, 9.728], [1.362, 2.436, 5.848], [1.013, 8.566, 14.299], [4.794, 0.529, 11.043], [9.0, 10.304, 5.514], [4.395, 8.376, 10.502], [5.268, 10.115, 8.617], [1.043, 3.939, 8.27], [8.203, 4.44, 5.731], [8.672, 9.094, 9.096], [6.355, 7.454, 9.134], [1.377, 2.829, 12.699], [0.658, 8.972, 10.102], [4.459, 1.349, 6.734], [9.781, 9.727, 12.516], [0.972, 0.906, 5.458], [5.849, 6.268, 11.397], [0.024, 10.211, 6.036], [3.173, 4.062, 14.202], [4.045, 9.175, 6.505], [5.203, 2.109, 11.243], [6.815, 3.069, 7.514], [0.403, 8.743, 5.515], [2.076, 5.134, 7.875], [9.358, 0.05, 8.726], [3.682, 5.298, 8.097], [0.218, 3.483, 5.321], [10.279, 6.094, 5.632], [7.656, 1.917, 5.395], [5.099, 6.933, 10.116], [1.513, 10.406, 12.223], [8.257, 6.99, 10.808], [3.962, 2.767, 12.001], [0.621, 7.326, 6.255], [4.138, 5.721, 9.597], [6.536, 2.191, 12.185], [5.275, 9.74, 10.194], [6.78, 9.39, 10.75], [2.228, 7.192, 6.044], [0.612, 9.916, 13.623], [4.264, 2.882, 6.206], [7.805, 0.562, 6.26], [8.265, 0.832, 7.805], [0.272, 10.017, 11.247], [5.568, 2.752, 9.806], [7.213, 4.81, 9.642], [6.435, 10.212, 6.255], [4.238, 3.925, 7.463], [1.167, 5.127, 10.955], [4.31, 6.599, 7.343], [1.192, 6.511, 10.133], [3.308, 7.849, 7.053], [2.768, 3.654, 12.71], [1.137, 7.763, 9.129], [9.934, 0.654, 10.205], [7.058, 3.302, 5.943], [7.591, 8.217, 9.931], [2.552, 5.001, 11.792], [5.545, 3.432, 5.326], [0.199, 7.421, 7.839], [9.2, 2.496, 12.17], [9.7, 7.326, 20.08], [4.161, 3.635, 20.042], [4.149, 3.797, 22.153], [0.267, 3.8, 23.627], [6.593, 8.718, 19.408], [3.206, 3.288, 18.181], [5.564, 5.552, 21.67], [3.035, 5.547, 21.865], [2.709, 0.296, 23.676], [10.123, 1.946, 17.671], [6.813, 2.046, 23.253], [7.944, 4.537, 18.402], [8.286, 5.547, 21.865], [6.814, 9.045, 23.254], [4.45, 0.501, 20.142], [0.028, 9.884, 17.511], [7.049, 0.302, 19.546], [7.958, 7.295, 23.677], [5.518, 3.8, 23.625], [5.562, 2.05, 21.668], [5.936, 2.021, 19.624], [1.564, 9.044, 23.255], [9.902, 0.35, 19.936], [9.524, 3.8, 19.966], [1.563, 5.546, 23.256], [4.15, 7.297, 22.154], [2.435, 2.694, 16.344], [7.535, 2.404, 18.176], [1.563, 2.046, 23.253], [0.268, 0.3, 23.627], [5.202, 9.105, 18.129], [9.401, 3.797, 22.153], [9.4, 7.298, 22.154], [0.267, 7.301, 23.629], [0.313, 2.051, 21.67], [7.834, 2.939, 14.365], [1.497, 3.968, 19.104], [0.186, 8.971, 19.341], [5.115, 5.508, 19.493], [3.036, 9.046, 21.865], [4.115, 5.023, 17.821], [6.784, 2.502, 16.046], [7.959, 0.296, 23.676], [9.63, 5.521, 17.908], [1.188, 0.863, 16.581], [4.731, 1.862, 18.0], [2.708, 7.294, 23.678], [3.035, 2.048, 21.864], [6.756, 6.578, 18.992], [8.285, 9.047, 21.865], [3.701, 10.438, 18.383], [2.709, 3.796, 23.679], [2.066, 1.432, 18.679], [9.399, 0.298, 22.152], [4.087, 7.227, 20.006], [8.529, 0.494, 18.02], [8.315, 8.963, 18.452], [4.149, 0.298, 22.152], [5.517, 0.301, 23.626], [0.314, 5.551, 21.671], [8.286, 2.048, 21.863], [5.517, 7.3, 23.629], [0.274, 5.618, 19.489], [0.314, 9.05, 21.669], [4.987, 2.451, 15.346], [6.571, 4.032, 19.769], [6.814, 5.546, 23.255], [5.564, 9.05, 21.67], [7.606, 0.625, 16.287], [1.533, 7.036, 18.916], [7.959, 3.796, 23.678], [0.389, 2.232, 19.519], [7.201, 4.409, 16.628], [4.197, 10.395, 13.931], [2.821, 10.293, 16.561], [2.752, 7.799, 19.442], [2.267, 9.278, 19.278], [10.416, 4.857, 11.91], [2.868, 7.06, 15.854], [0.516, 0.637, 14.703], [3.587, 3.06, 15.277], [8.555, 8.105, 15.497], [7.658, 4.645, 12.291], [0.047, 3.368, 12.274], [10.459, 4.258, 15.309], [9.078, 1.928, 10.744]]}, "structure_after_r2SCAN": {"cell_angstrom": [10.5, 10.5, 29.0], "elements": "O Si Si O O Si Si O O Si O O Si O O O O O Si O O O O O O O O O Si O O Si O O O Si Si O O O Si O O O Si O O Si O O Si Si Si O Si O O O O Si O O Si Si Si O Si Si O O O O O O Hf O Hf Hf O O O O Hf Hf O Hf O O O O O O Hf Hf O O Hf Hf O O Hf O O Hf Hf O O O O Hf Hf O O Hf O O Hf O O O O O Hf O O Hf O Hf O Hf O O O O Hf O O O Hf O O O O Hf O Cs O Be O O Cs O Be Cs O Be Cs Be", "tags": "01110100000101101000111101010101000000001111011110100011100101011101100111221122212122111222121122112212222111121121112212121211122222121122112111111111111111", "positions_angstrom": [[0.079, 10.281, 7.674], [7.744, 3.072, 12.77], [7.322, 5.623, 11.027], [1.048, 3.843, 9.86], [1.404, 2.57, 7.47], [6.967, 3.269, 9.127], [5.028, 10.358, 7.038], [2.867, 2.865, 5.36], [10.083, 4.404, 7.693], [9.795, 4.608, 6.082], [2.537, 8.238, 8.442], [8.19, 2.45, 9.717], [1.362, 2.436, 5.848], [1.12, 8.578, 14.225], [4.793, 0.517, 11.038], [9.0, 10.304, 5.514], [4.394, 8.368, 10.49], [5.268, 10.115, 8.617], [1.043, 3.939, 8.27], [8.203, 4.44, 5.731], [8.664, 9.096, 9.083], [6.355, 7.451, 9.116], [1.373, 2.835, 12.633], [0.65, 8.988, 10.068], [4.459, 1.349, 6.734], [9.816, 9.719, 12.489], [0.972, 0.906, 5.458], [5.861, 6.285, 11.389], [0.024, 10.211, 6.036], [3.177, 4.075, 14.133], [4.045, 9.175, 6.505], [5.196, 2.098, 11.222], [6.815, 3.069, 7.514], [0.403, 8.743, 5.515], [2.076, 5.134, 7.875], [9.358, 0.05, 8.726], [3.682, 5.298, 8.097], [0.218, 3.483, 5.321], [10.279, 6.094, 5.632], [7.656, 1.917, 5.395], [5.105, 6.934, 10.105], [1.545, 10.43, 12.167], [8.261, 6.973, 10.773], [3.948, 2.778, 11.931], [0.621, 7.326, 6.255], [4.15, 5.717, 9.59], [6.532, 2.173, 12.156], [5.272, 9.733, 10.191], [6.778, 9.37, 10.743], [2.228, 7.192, 6.044], [0.66, 9.923, 13.579], [4.264, 2.882, 6.206], [7.805, 0.562, 6.26], [8.265, 0.832, 7.805], [0.291, 10.027, 11.224], [5.567, 2.731, 9.781], [7.19, 4.815, 9.614], [6.435, 10.212, 6.255], [4.238, 3.925, 7.463], [1.141, 5.13, 10.945], [4.31, 6.599, 7.343], [1.169, 6.511, 10.118], [3.308, 7.849, 7.053], [2.766, 3.656, 12.654], [1.134, 7.766, 9.127], [9.935, 0.66, 10.195], [7.058, 3.302, 5.943], [7.594, 8.208, 9.916], [2.541, 5.004, 11.74], [5.545, 3.432, 5.326], [0.199, 7.421, 7.839], [9.196, 2.499, 12.149], [9.729, 7.333, 19.963], [4.168, 3.632, 19.934], [4.174, 3.8, 22.046], [0.292, 3.803, 23.521], [6.587, 8.73, 19.305], [3.218, 3.291, 18.1], [5.589, 5.555, 21.564], [3.06, 5.55, 21.758], [2.734, 0.299, 23.569], [10.139, 1.949, 17.575], [6.838, 2.049, 23.147], [7.955, 4.544, 18.318], [8.311, 5.55, 21.759], [6.838, 9.049, 23.147], [4.471, 0.499, 20.029], [0.041, 9.889, 17.431], [7.068, 0.296, 19.467], [7.983, 7.298, 23.571], [5.543, 3.803, 23.519], [5.587, 2.053, 21.561], [5.957, 2.015, 19.53], [1.589, 9.048, 23.148], [9.914, 0.353, 19.836], [9.54, 3.81, 19.864], [1.588, 5.549, 23.149], [4.175, 7.3, 22.048], [2.433, 2.705, 16.255], [7.564, 2.403, 18.098], [1.588, 2.049, 23.147], [0.293, 0.303, 23.52], [5.218, 9.12, 18.002], [9.426, 3.8, 22.047], [9.425, 7.302, 22.047], [0.292, 7.304, 23.523], [0.338, 2.054, 21.563], [7.828, 2.934, 14.342], [1.505, 3.968, 19.0], [0.226, 8.979, 19.264], [5.128, 5.505, 19.392], [3.061, 9.049, 21.759], [4.126, 5.015, 17.715], [6.746, 2.494, 16.007], [7.984, 0.299, 23.569], [9.644, 5.522, 17.801], [1.202, 0.87, 16.507], [4.766, 1.865, 17.887], [2.733, 7.297, 23.571], [3.06, 2.052, 21.758], [6.765, 6.567, 18.883], [8.31, 9.051, 21.759], [3.722, 10.45, 18.275], [2.734, 3.799, 23.572], [2.086, 1.43, 18.589], [9.424, 0.301, 22.046], [4.111, 7.236, 19.891], [8.533, 0.485, 17.927], [8.3, 8.956, 18.332], [4.174, 0.301, 22.046], [5.542, 0.304, 23.52], [0.34, 5.554, 21.564], [8.311, 2.051, 21.757], [5.542, 7.303, 23.522], [0.293, 5.624, 19.386], [0.339, 9.053, 21.563], [4.98, 2.436, 15.222], [6.574, 4.03, 19.673], [6.839, 5.549, 23.148], [5.589, 9.053, 21.564], [7.577, 0.619, 16.209], [1.572, 7.009, 18.8], [7.984, 3.799, 23.571], [0.402, 2.237, 19.414], [7.159, 4.412, 16.566], [4.357, 10.285, 13.973], [2.84, 10.314, 16.457], [2.781, 7.79, 19.314], [2.296, 9.262, 19.155], [10.393, 4.864, 11.902], [3.033, 7.03, 15.732], [0.514, 0.649, 14.636], [3.581, 3.055, 15.196], [8.774, 7.968, 15.577], [7.638, 4.625, 12.254], [0.028, 3.375, 12.277], [10.486, 4.303, 15.252], [9.076, 1.924, 10.734]]}, "run_times": ["melt and quench of 2 cells with the learned potential PET-MAD, 64 runs (158 atoms): 2,095 to 4,221 s each on 4 vCPUs (AMD EPYC, Intel Xeon).", "r²SCAN relaxation, 125 runs (158 atoms): 93 to 1,151 s each on 16 vCPUs (AMD EPYC, Intel Xeon).", "HSE06 single point, 4 runs (158 atoms): 336 to 896 s each on 16 vCPUs (AMD EPYC, Intel Xeon)."]}